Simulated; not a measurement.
{"formula": "Rb2Pm2PaS6", "space_group": "C2/m", "property": "effective masses", "method": {"name": "r²SCAN+rVV10 without spin–orbit coupling or phonons, as the bare bands' conductivity masses, averaged over each edge's carriers at 300 K", "program": "Our DFT code and BoltzTraP2 26.3.1", "known_error": "We have no test on magnets or on bands as narrow as its holes', whose masses depend strongly on the functional, and whose real carriers often hop as small polarons."}, "notes": ["A carrier's mass is the harmonic mean over directions.", "The distance to the next band is the least at one k-point, among the states within 0.1 eV of the edge.", "A density-of-states mass is that of one band with both spins which would hold as many carriers.", "Real 4f levels, which are left out, can lie within the gap, and then take the place of a band edge.", "The moments are held in their order, which a real crystal may have lost at 300 K. Another order, even of nearly the same energy, can halve or double a heavy mass.", "Values are capped at 50 mₑ. A heavier mass is only rough, and the interpolation's noise can make it far too light.", "In reality an actinide's 5f bands are much changed by spin–orbit coupling and by correlation, which are left out, so the figures for any edge that is made of them are only a rough guide.", "Coordinates of k are in the reciprocal axes of the conventional cell.", "The remaining notes are on the crystal's structure and ground state.", "Few compounds of Pa have been made, so a missing competing phase is likelier than usual.", "Pm is calculated as trivalent, with its 4f electrons held in the core, so their moment and levels are left out. Its PAW file is pslibrary's, regenerated with an added f projector that was set by agreement with VASP.", "A partly filled 5f shell has several states in r²SCAN, and a calculation can end in one that is up to 0.1 eV per atom above the lowest, with another gap and another ranking of the magnetic orders.", "r²SCAN puts the filled 5f levels of protactinium too high and the empty ones too low, so the real gap may be much wider than r²SCAN's.", "The ground state's values with spin–orbit coupling are our DFT code's without it, plus the changes that VASP finds in r²SCAN, since our DFT code can't add it with our PAW files that hold 4f electrons in the core.", "r²SCAN+rVV10 can choose the wrong magnetic order, or give one to a crystal that really has none."], "caution": "Some of these results are doubtful; see the notes after them.", "values": {"electron_mass_mₑ": 1.3, "electron_masses_by_direction_mₑ": {"at 19° from [101]": 1.1, "along b": 1.3, "at 12° from [10−1]": 1.6}, "electron_density_of_states_mass_mₑ": 1.1, "effective_density_of_conduction_states_at_300_K_per_cm3": 3e+19, "conduction_bottom_at": "zone-boundary point k = (0, 1, 0)", "distance_to_the_next_conduction_band_of_its_spin_eV": 0.07, "distance_to_the_conduction_bottom_of_the_other_spin_eV": 0.08, "hole_mass_mₑ": 30, "hole_masses_by_direction_mₑ": {"along a": 18, "along b": 26, "normal to the ab plane": "over 50"}, "hole_density_of_states_mass_mₑ": 8.9, "effective_density_of_valence_states_at_300_K_per_cm3": 6.7e+20, "valence_top_at": "Γ", "distance_to_the_next_valence_band_of_its_spin_eV": 2.23, "distance_to_the_valence_top_of_the_other_spin_eV": 2.29}, "structure": {"cell": {"a": 7.129, "b": 12.304, "c": 8.102, "beta": 107.3}, "sites": [["Rb", "4g", 0, 0.1695, 0], ["Pm", "4h", 0, 0.3341, 0.5], ["Pa", "2c", 0, 0, 0.5], ["S", "4i", 0.257, 0, 0.3076], ["S", "8j", 0.2262, 0.163, 0.6923]], "relaxed_in": "r²SCAN+rVV10", "starting_structure": "a calculated one from the Alexandria database"}, "ground_state": {"method": "r²SCAN+rVV10", "program": "our DFT code", "energy_above_hull_meV_per_atom": 17, "magnetic_order_without_4f_moments": "ferromagnetic", "kind_of_order_is_decided_in_this_method": false}, "notes_on_the_results": {"notes": ["Holes, whose edge lies at Γ: 17.7 mₑ along a, 26.1 along b and 270 normal to the ab plane, with a harmonic mean of 30.4. Their density-of-states mass, that of one band with both spins which would hold as many carriers as all their valleys do, is 8.89 mₑ. At the edge's own wavevector, the next band of its spin lies 2.43 eV lower. Among the states within 0.1 eV of the edge, that vertical distance falls to about 2.23 eV. The other spin's edge lies about 2.29 eV lower.", "HSE06 puts the valence top at zone-boundary point k = (0, 1, 0), so the holes' masses may differ from these.", "The gap of these bands, 0.58 eV, is well under HSE06's, 1.88, so their edges may be other states than the real ones, or have other shapes.", "The remaining notes are on the crystal's structure and ground state.", "The ground state's moments on protactinium are the spins alone, without the orbital moments that spin–orbit coupling brings. The real moments on protactinium, and their order, may be quite different, or they may vanish.", "The magnetic order is undecided, since the lowest states are too close to rank with confidence.", "The ground state's band edges weren't searched for again with spin–orbit coupling, so its gap with that may be too wide."]}, "run_times": {"this_property": ["Our DFT code, r²SCAN+rVV10 single point with band energies, 5 runs (11 atoms, 108 k-points, spin-polarised): from 15 s (bands at 258 k-points) to 45 s (bands at 294 k-points) on 16 vCPUs, summing to 2.2 min.", "BoltzTraP2, band interpolation and Boltzmann transport (11 atoms, 9 bands, 567 irreducible k-points): 9 s on 4 vCPUs (AMD EPYC).", "Together these used 36 vCPU-minutes."]}}